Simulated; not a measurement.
{"film": "amorphous In–Ga–Zn oxide (In:Ga:Zn = 2:1:1)", "defect": "one added H", "method": "Plane-wave PAW DFT in VASP 6.6.1, with the potentials In_d, Ga_d_GW, Zn, O and H, at 450 eV, in a periodic amorphous cell of about 72 metal atoms, made self-consistent at the one k-point (¼, ¼, ¼). Each run begins with a rough one in PBEsol, which in a charged cell gives a BRMIX warning, as it starts from neutral atoms. Every run is a single point at a structure that r²SCAN relaxed in our DFT code, in a cell that a learned potential had quenched. A defect's structure is a minimum from a search about one site. It needn't be the lowest there, nor its charge the stable one. The cell has one defect for about 100 O, and a uniform background cancels any charge. Its O are matched to the perfect film's by the least movement, which also names any vacant site, and a distance from the defect is from the nearest of that site and its H. r²SCAN and LAK are meta-GGAs, and HSE06 is a screened hybrid. A quadrupole coupling, as NMR sees it, is C_Q = eQV_zz/h, where V_zz is the largest principal value in size of the electric field gradient at the nucleus, with the atoms at rest and no spin. η is that tensor's asymmetry, from 0 to 1, and near 1 the sign of C_Q means little. Q is 2.85783 for ²H, −25.58 for ¹⁷O, 772 for ¹¹⁵In, 107 for ⁷¹Ga and 122 for ⁶⁷Zn, in mb (Pyykkö, Mol. Phys. 116, 1328, 2018), the last good to 8%. The cores are frozen, so their polarisation is left out. The atoms described are any H, any hydroxyl's O, the nearest metal to any H on metal and, where electrons are trapped, the nearby metal or pair of metals whose spheres gain most s electrons in r²SCAN. Beside an H, those must also match the metals that hold the electrons in our DFT code. If that leaves no O or no metal, the most changed one is added, which is that within 4 Å whose 1s level the defect moves most, up or down. In, Ga and Zn count as bonded to O within 2.65, 2.35 and 2.5 Å, and to H within 2.45, 2.2 and 2.25, and H to O within 1.3.", "film's_making": "The film is modelled by 8 cubic, periodic and stoichiometric cells of 171 atoms, with no surface and no hydrogen of their own. A learned potential cooled each from a melt, at 10 K/ps from 1,900 to 700 K, at no pressure. r²SCAN relaxed the cells to zero pressure, though a cube keeps a shear stress of about 1 GPa, and aged them: it put a vacancy (neutral, and +2) or a proton at each O, or a hydride beside each metal atom, relaxed, undid that and relaxed again, and kept any form that was over 0.04 eV lower with no O–O or metal–metal bond. A wider search can still find lower ones. A sputtered or ALD film isn't made so, and its structure may differ.", "known_errors": "Against PySCF's r²SCAN with all electrons in 11 small molecules, the gradients at In, Ga and Zn were on average 10 to 12% too small with the usual potentials, and 2 to 4% with semicore ones, which free the next s and p shells. With either they were about 4% too small at O, and 3% too large at H. In four cells of amorphous InGaZnO₄, semicore potentials raised In's by 10%, Ga's by 9% and Zn's by 4%. No value here is corrected for that. In five defects' cells with the usual potentials, a cutoff of 600 eV or four k-points moved an element's in r²SCAN by under 1% on average. No larger cell was tried, and no second code has repeated a film.", "lab_check": "Against seven measured couplings of Zn, Ga and O in crystalline oxides and hydroxides, r²SCAN's median miss was 20%, which misses our bar of 15%, LAK's 20% and HSE06's 18%. r²SCAN's were 20 to 26% too small at three Ga, 43% at the one Zn, and up to 17% too large at three O. With semicore potentials, which we tried afterwards, its median miss was 18%. We found none at In or H, or in a film.", "series": "Quadrupole couplings: added H atoms in amorphous In–Ga–Zn oxide (In:Ga:Zn = 2:1:1)", "cell": {"name": "cell 2, site 107", "atoms_with_no_defect": "In36 Ga18 Zn18 O99", "side_Å": 13.01, "film's_density_g/cm³": 6.1}, "charge": "+1", "hydrogen_is": "a hydroxyl", "atoms_within_4_Å_of_the_defect_or_described_below,_by_their_numbers_in_this_cell,_xyz_in_Å": "H 171: 0.00 0.00 0.00; O 98: 0.76 0.59 0.05; Zn 64: 0.35 1.39 1.85; O 116: -1.37 0.43 1.97; O 119: -1.25 -2.16 -0.28; In 5: 2.34 -0.70 -0.84; O 107: 0.70 -1.45 -2.10; In 6: -1.36 -0.78 -2.21; O 92: 1.52 -2.26 0.48; O 82: -1.03 1.32 -2.37; In 17: -2.46 -1.16 1.08; In 10: 0.92 2.24 -1.64; O 154: -2.86 0.03 -0.74; In 30: -2.32 2.07 -0.67; O 118: -0.49 3.17 -0.20; In 4: 1.51 -1.60 2.53; O 168: 2.48 0.92 -2.14; In 31: 0.43 -3.30 -1.07; O 81: 1.44 0.41 3.21; O 80: 3.71 0.23 0.45; O 85: -0.50 -2.23 3.01", "nuclei": [{"nucleus": "²H of atom 171", "is": "a hydroxyl's H", "neighbours_(and_how_many_O_each_metal_has)": "nearest O at 0.967 and 2.44 Å; its O has Zn at 2.01 Å (4 O), In at 2.22 Å (6 O), In at 2.37 Å (7 O)", "C_Q_MHz": {"r²SCAN": 0.299, "LAK": 0.3, "HSE06": 0.301}, "η": {"r²SCAN": 0.03, "LAK": 0.03, "HSE06": 0.03}}, {"nucleus": "¹⁷O of atom 98", "is": "a hydroxyl's O", "neighbours_(and_how_many_O_each_metal_has)": "Zn at 2.01 Å (4 O), In at 2.22 Å (6 O), In at 2.37 Å (7 O); H at 0.967 Å", "from_the_defect_Å": 0.97, "in_the_perfect_film": "Zn at 1.90 Å (4 O), In at 2.09 Å (6 O), In at 2.15 Å (7 O)", "moved_from_there_Å": 0.23, "in_the_perfect_film_in_r²SCAN": {"C_Q_MHz": 2.53, "η": 0.76}, "C_Q_MHz": {"r²SCAN": -6.95, "LAK": -7.32, "HSE06": -6.9}, "η": {"r²SCAN": 0.39, "LAK": 0.33, "HSE06": 0.39}}, {"nucleus": "¹¹⁵In of atom 5", "is": "the most changed metal within 4 Å", "neighbours": "O at 2.08, 2.10, 2.20, 2.20, 2.22 and 2.35 Å; nearest metal Ga at 3.05 Å", "from_the_defect_Å": 2.58, "in_the_perfect_film": "O at 2.09, 2.10, 2.11, 2.19, 2.19 and 2.61 Å; nearest metal Ga at 3.15 Å", "moved_from_there_Å": 0.26, "in_the_perfect_film_in_r²SCAN": {"C_Q_MHz": 157, "η": 0.25}, "C_Q_MHz": {"r²SCAN": 262, "LAK": 260, "HSE06": 276}, "η": {"r²SCAN": 0.08, "LAK": 0.08, "HSE06": 0.07}}], "other_atoms_within_4_Å": {"columns": "the atom (and its neighbours), its distance from the defect in Å, C_Q in MHz in the perfect film in r²SCAN, the same here in r²SCAN, LAK and HSE06, and η here in r²SCAN", "rows": ["Zn 64 (4 O) 2.34 18.2 -17.3 -17.6 -18.0 0.41", "O 116 (InGaZn) 2.44 4.64 5.10 4.75 5.31 0.11", "O 119 (In4) 2.51 -4.31 -3.91 -3.66 -4.06 0.83", "O 107 (In3Zn) 2.65 -1.65 -1.98 -1.90 -2.08 0.31", "In 6 (6 O) 2.71 143 128 126 134 0.72", "O 92 (In3Ga) 2.76 2.32 -2.35 -2.21 -2.45 0.82", "O 82 (In3Ga) 2.90 -2.33 -2.03 -1.89 -2.12 0.48", "In 17 (5 O, was 4 O) 2.93 308 -325 -323 -347 0.92", "In 10 (7 O) 2.93 -121 166 167 174 1.00", "O 154 (In4) 2.96 -2.46 -2.67 -2.50 -2.80 0.32", "In 30 (5 O) 3.18 231 208 205 217 0.41", "O 118 (In3Ga) 3.21 -3.68 -3.48 -3.32 -3.56 0.48", "In 4 (5 O) 3.36 -168 -152 -150 -159 0.96", "O 168 (In2Ga) 3.41 4.74 5.10 4.72 5.37 0.75", "In 31 (6 O) 3.50 274 271 268 284 0.65", "O 81 (InZn3) 3.54 3.62 3.76 3.52 3.93 0.48", "O 80 (In2Zn) 3.74 4.39 4.32 3.89 4.61 0.43", "O 85 (In2Zn) 3.77 2.10 2.79 2.64 2.97 0.28"]}, "run_times": ["r²SCAN ground state, with core levels and field gradients, in VASP, 2 runs (171 to 172 atoms): 487 to 510 s each on 16 vCPUs (AMD EPYC).", "LAK ground state, with core levels and field gradients, in VASP (172 atoms): 799 s on 16 vCPUs (AMD EPYC).", "HSE06 ground state, with core levels and field gradients, in VASP (172 atoms): 2,086 s on 16 vCPUs (AMD EPYC)."]}